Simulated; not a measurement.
{"formula": "AgGaSe2", "space_group": "I-42d", "property": "spin–orbit splittings at the band edges", "method": {"name": "r²SCAN with spin–orbit coupling", "program": "dft", "known_error": "In our tests on 11 semiconductors with no atom heavier than tellurium, r²SCAN's split-off energies were typically 5% under the measured ones (in Carrier and Wei, arXiv:cond-mat/0403409), while its gaps are usually too narrow, and its spin splittings have had only one test against measurement (Sakano et al., arXiv:1205.3005)."}, "notes": ["The bands, and so the gap, were made self-consistent with spin–orbit coupling, with no atom moved.", "Coordinates of k are in the reciprocal axes of the conventional cell.", "The remaining notes are on the crystal's structure and ground state.", "r²SCAN puts Cu's and Ag's filled d levels too high, so such a compound's gap is typically 0.6 to 1.1 eV too narrow, and can close."], "caution": "Some of these results are doubtful; see the notes after them.", "structure": {"cell": {"a": 6.016, "c": 10.995}, "sites": [["Ag", "4a", 0, 0, 0], ["Ga", "4b", 0, 0, 0.5], ["Se", "8d", 0.2823, 0.25, 0.125]], "relaxed_in": "r²SCAN", "starting_structure": "a measured one from the Crystallography Open Database"}, "values": {"r²SCAN_gap_without_the_coupling_eV": 0.84, "r²SCAN_gap_with_the_coupling_eV": 0.8, "valence_top_at": "near k = (0.03, 0, 0)", "conduction_bottom_at": "Γ", "valence_split_off_energy_eV": 0.22, "valence_spin_splitting_meV": 26, "valence_spin_splitting_coefficient_α_eV_Å": 0.39, "conduction_spin_splitting_meV": 0, "conduction_spin_splitting_coefficient_α_eV_Å": 0.09}, "measured": ["The measured band gap is 1.83 eV, at 10 K, by photoluminescence of free excitons, on a polycrystal, taken here to be of the form with space group I-42d (Nagaoka et al., Memoirs of the Faculty of Engineering, University of Miyazaki, 2010).", "A measured gap includes the effects of vibrations and of spin–orbit coupling, which usually narrow it, and an optical one is lower again by the exciton's binding. Where the gap is indirect, a value that isn't said to be direct or indirect may be the lowest direct gap.", "Measured: band gap 1.8 eV (chalcopyrite, 298 K).", "Measured: band gap 1.83 eV.", "Measured: band gap 1.8 eV."], "ground_state": {"method": "r²SCAN", "program": "dft", "energy_above_hull_meV_per_atom": 0, "magnetic_order": "none"}, "notes_on_the_results": {"notes": ["r²SCAN's gap with the coupling, 0.80 eV, is well under HSE06's with spin–orbit coupling, 1.36, which can make the spin splittings many times too large.", "Without the coupling, the valence edge at Γ has three levels within 268 meV. With it, the second pair of levels there lies 219 meV lower than the first, and the third 400 meV lower. That fits one threefold level which the crystal field has split, with a split-off energy of 224 meV, though the levels' orbitals weren't examined.", "Without the coupling, the conduction edge isn't a threefold level that lies clear of the other bands, so it gets no split-off energy.", "Spins at the valence edge: the band's two branches lie 26 meV apart. The edge lies 0.033 Å⁻¹ from Γ, where time reversal makes them meet, and 6.4 meV higher than the band there. Near Γ they part by 2αk, with a linear coefficient α of 0.39 eV Å across [0 0 1] and next to nothing along it. The spins turn the opposite way to k as k goes round the point, in Dresselhaus's pattern. Their component along any one axis makes up at most 50% of their squared length, with each direction of k weighted by its splitting squared.", "Spins at the conduction edge: the band's two branches lie within 1 meV of each other. Near Γ they part by 2αk, with a linear coefficient α of 0.09 eV Å across [0 0 1] and next to nothing along it. The spins turn the opposite way to k as k goes round the point, in Dresselhaus's pattern. Their component along any one axis makes up at most 50% of their squared length, with each direction of k weighted by its splitting squared."]}, "run_times": {"this_property": ["r²SCAN+SOC single point with band energies (8 atoms, 75 k-points, with a search for the band edges): 3.2 min on 16 vCPUs (Intel Xeon)."]}}